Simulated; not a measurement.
{"formula": "La3Ag", "space_group": "P4/mmm", "property": "plasma frequency and Fermi velocity", "method": {"name": "r²SCAN", "program": "The DFT code and BoltzTraP2 26.3.1", "known_error": "In our tests on 28 metals, its plasma frequencies missed the measured ones by 13% in the median and were mostly too high, most of all in the magnets Fe and FeSn, at 1.7 and 2.6 times the measured."}, "notes": ["BoltzTraP2 interpolated the bands from 1001 irreducible k-points. The sums over the Fermi surface are at 300 K, without spin–orbit coupling. The plasma frequency is Drude's, unscreened. All electrons are taken to have one mean free path λ, which isn't calculated. Correlations that make electrons heavier are left out.", "These are the figures of the magnetic order that is given, and can change much with that order."], "caution": "The crystal's structure or ground state is in some doubt; see the notes after the results.", "structure": {"cell": {"a": 3.822, "c": 8.832}, "sites": [["La", "1a", 0, 0, 0], ["La", "2h", 0.5, 0.5, 0.2871], ["Ag", "1b", 0, 0, 0.5]], "relaxed_in": "r²SCAN", "starting_structure": "a calculated one from the Alexandria database"}, "values": {"plasma_frequency_eV": 4.27, "rms_fermi_velocity_1e5_m_per_s": 4.11, "resistivity_times_mean_free_path_1e-16_ohm_m2": 11.8, "lowest_plasma_frequency_eV": 4.12, "highest_plasma_frequency_eV": 4.35, "resistivity_times_mean_free_path_along_best_axis_1e-16_ohm_m2": 11.3, "resistivity_times_mean_free_path_along_worst_axis_1e-16_ohm_m2": 13.0, "spin_polarisation_of_current_percent": 1}, "ground_state": {"method": "r²SCAN", "program": "dft", "energy_above_hull_meV_per_atom": 20, "magnetic_order": "ferromagnetic", "kind_of_order_is_decided_in_this_method": false}, "notes_on_the_results": {"notes": ["The plasma frequency is 4.35 eV in the ab plane and 4.12 along c, with a root mean square of 4.27.", "The resistivity times λ is 11.3 × 10⁻¹⁶ Ω m² in the ab plane and 13.0 along c, with a harmonic mean of 11.8.", "The mean plasma frequency is 3.04 eV for the majority spin and 3.00 eV for the minority spin, which add in squares. In these sums the two spins have 0.59 and 0.74 states per eV and atom, with root-mean-square velocities of 4.39 and 3.88 × 10⁵ m/s. With one relaxation time, the current's spin polarisation is 1%, in favour of the majority spin.", "The remaining notes are on the crystal's structure and ground state.", "The magnetic order is undecided, since the lowest states are too close to rank with confidence. DFT often gives a metal weak moments that the real one lacks, so this one's may not be real."]}, "run_times": {"this_property": ["r²SCAN single point with band energies, 7 runs (4 atoms, 1,620 k-points, spin-polarised): from 20 s (bands at 164 k-points) to 31 s (bands at 1,001 k-points) on 16 vCPUs (AMD EPYC), summing to 2.9 min.", "BoltzTraP2, band interpolation and Boltzmann transport, 4 runs (4 atoms): from 6 s (10 bands, 72 irreducible k-points) to 13 s (11 bands, 1,001 irreducible k-points) on 4 vCPUs (AMD EPYC), summing to 32 s.", "Together these used 49 vCPU-minutes."]}}